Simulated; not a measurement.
{"formula": "Sr2LaIr9", "space_group": "R-3m", "property": "orbital make-up of the electronic states", "method": {"name": "r²SCAN, with Löwdin's projections of the states", "program": "our DFT code", "known_error": "In our tests on 61 crystals, our DFT code and VASP agreed within 0.05 eV on a centre and 1 point on a share nine times in ten, but another choice of orbitals often changes a share by 10 to 60% of itself, and typically moves a centre by 0.1 eV, or by 0.3 for an early metal's d and 0.7 for a metal's p."}, "notes": ["Our DFT code projects the states on free atoms' orbitals, made orthogonal by Löwdin's method, and our own script averages over energy, so counts and shares are approximate.", "A shell's centre is the mean energy of the middle 80% of its filled states, over all its element's atoms, and its marks are the means around their 10% and 90% points. Its count includes its share of the bonds, so a formally empty shell has one too.", "Energies are from the Fermi level, and states are counted down to −12 eV, or −17 for La 5d. A shell may have gaps between its marks, so its centre is a mean and needn't be a level. Weight in a distant band can pull a mark far out, and the centre too.", "Densities of states are of both spins, and are converged to about 5%, except beside narrow peaks and in dips. Those at the Fermi level are averaged over about 0.1 eV, so beside a steep edge they take in its tail.", "The rest of the states lies in shells that aren't named, such as most elements' outer s, or in no orbital, as between the atoms. Most metals' empty p shells aren't projected on, so their neighbours' counts and shares take in part of that weight.", "The empty d shell of Sr is projected on for the shares, and not for the counts.", "The d shells of Sr and La are wide enough to take in part of the neighbours' states, so their weight in the filled states and at the Fermi level can be too high.", "The f shell of La is empty in the free atom, so its count is mixed in from other states, and its weight in the filled states and at the Fermi level depends much on the projection.", "These states are calculated without spin–orbit coupling, which would split Ir 5d."], "caution": "The crystal's structure or ground state is in some doubt; see the notes after the results.", "structure": {"cell": {"a": 5.408, "c": 26.387}, "sites": [["Sr", "6c", 0, 0, 0.1421], ["La", "3a", 0, 0, 0], ["Ir", "3b", 0, 0, 0.5], ["Ir", "6c", 0, 0, 0.3306], ["Ir", "18h", 0.1622, 0.8378, 0.4127]], "relaxed_in": "r²SCAN", "starting_structure": "a calculated one from the Alexandria database"}, "values": {"filled_shells": {"La 5d": {"electrons_per_atom": 2.2, "centre_eV": -3.03, "lower_mark_eV": -6.0, "upper_mark_eV": -0.6}, "La 4f": {"electrons_per_atom": 0.2, "centre_eV": -1.9, "lower_mark_eV": -4.9, "upper_mark_eV": -0.3}, "Ir 5d": {"electrons_per_atom": 8.0, "centre_eV": -2.79, "lower_mark_eV": -5.3, "upper_mark_eV": -0.5}}, "states_at_the_fermi_level_per_eV_per_atom": 0.8, "mean_states_per_eV_per_atom_in_ranges_from_the_fermi_level": {"−1.5 to 0 eV": 1.3, "−0.3 to 0 eV": 1.17, "0 to 0.3 eV": 0.69, "0 to 1.5 eV": 0.59}, "shares_at_the_fermi_level_percent": {"Ir 5d": 86, "Sr 4d": 3, "La 5d": 3, "La 4f": 1, "the rest": 7}, "states_at_the_fermi_level_per_eV_per_atom_of_its_element": {"Sr 4d": 0.16, "La 5d": 0.24, "La 4f": 0.077, "Ir 5d": 0.92}}, "ground_state": {"method": "r²SCAN", "program": "our DFT code", "energy_above_hull_meV_per_atom": 50, "magnetic_order": "none"}, "notes_on_the_results": {"notes": ["Within 1.5 eV of the Fermi level the density of states, per eV and atom and averaged over about 0.1 eV, is highest (1.89) at −0.70 eV. Within 1.5 eV of the Fermi level it is lowest (0.47) at +0.80 eV.", "The remaining notes are on the crystal's structure and ground state.", "Spin–orbit coupling takes the ground state's density of states at the Fermi level from 0.80 to 0.97 per eV per atom. So large a change may come from a sharp peak, and is then unreliable."]}, "run_times": {"this_property": ["Our DFT code, r²SCAN single point with density of states, 2 runs (12 atoms, 8×8×8 k-mesh, 14×14×14 k-mesh for the density of states): 44 to 56 s each on 16 vCPUs (AMD EPYC).", "Of these, the runs added for the analysis of the shells (methods run: r²SCAN) used 12 vCPU-minutes.", "Of these, the runs added for the analysis of the Fermi level (methods run: r²SCAN) used 15 vCPU-minutes.", "A calculation may also rest on runs that weren't added for it."]}}